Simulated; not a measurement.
{"formula": "Sb8Se9S3", "space_group": "P-1", "property": "a calculation that gave no result", "of": {"calculation": "a core-hole calculation", "settings": {"element": "Se", "functional": "hse06"}}, "method": {"name": "a core-hole calculation in HSE06, for the crystal as relaxed in r²SCAN+rVV10", "program": "dft"}, "notes": ["The remaining notes are on the crystal's structure and ground state.", "Without spin–orbit coupling, a narrow gap in r²SCAN+rVV10 of a compound of Sb, Te, Hg or Tl can be too wide as well as too narrow."], "structure": {"cell": {"a": 7.898, "b": 11.54, "c": 12.559, "alpha": 90.37, "beta": 108.2, "gamma": 90.02}, "sites": [["Sb", "2i", 0.0493, 0.0288, 0.3581], ["Sb", "2i", 0.1053, 0.171, 0.9699], ["Sb", "2i", 0.1381, 0.6721, 0.5292], ["Sb", "2i", 0.1985, 0.5413, 0.1464], ["Sb", "2i", 0.3139, 0.4683, 0.8601], ["Sb", "2i", 0.3562, 0.3255, 0.4668], ["Sb", "2i", 0.3852, 0.8298, 0.0282], ["Sb", "2i", 0.4452, 0.9642, 0.6465], ["Se", "2i", 0.0241, 0.306, 0.7915], ["Se", "2i", 0.0596, 0.4459, 0.3689], ["Se", "2i", 0.098, 0.6306, 0.9469], ["Se", "2i", 0.2277, 0.8086, 0.7103], ["Se", "2i", 0.2669, 0.1867, 0.2876], ["Se", "2i", 0.3109, 0.0521, 0.8715], ["Se", "2i", 0.3503, 0.8682, 0.4486], ["Se", "2i", 0.4382, 0.5566, 0.6272], ["Se", "2i", 0.4806, 0.6962, 0.2111], ["S", "2i", 0.1478, 0.1194, 0.5452], ["S", "2i", 0.1834, 0.9383, 0.1169], ["S", "2i", 0.3996, 0.382, 0.0477]], "relaxed_in": "r²SCAN+rVV10", "starting_structure": "an ordered model of a disordered alloy, made by putting other elements into a structure from the Materials Project or the Crystallography Open Database and relaxing it with the learned potential PET-OMat"}, "ground_state": {"method": "r²SCAN+rVV10", "program": "dft", "energy_above_hull_meV_per_atom": 3, "magnetic_order": "none"}, "notes_on_the_results": {"notes": ["The supercell needed more memory than a run is given here."]}, "run_times": {"this_calculation": ["HSE06 single point (40 atoms, 16 k-points): 3.8 min on 16 vCPUs (AMD EPYC).", "r²SCAN DFPT permittivity and Born charges with their ground state (40 atoms, 40 k-points, further k-points of its own for the field's response): 26 min on 16 vCPUs (AMD EPYC).", "pydefect, image-charge correction: 2 s on 4 vCPUs (AMD EPYC).", "HSE06 ΔSCF core-level binding energy from a ground state and a spin-polarised core-hole run, 8 runs (80 atoms, 8 k-points): 2.5 to 5.3 h each on 32 vCPUs, summing to 35 h.", "HSE06 ΔSCF core-level binding energy from a ground state and a spin-polarised core-hole run, out of memory (80 atoms, 8 k-points): 72 s on 16 vCPUs (Intel Xeon).", "Together these used 1128 vCPU-hours."]}}